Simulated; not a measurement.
{"formula": "K2CuGa3Se6", "space_group": "C2/c", "property": "relaxed structure and formation energy", "method": {"name": "r²SCAN+rVV10", "program": "dft", "known_error": "On compounds with a large volume per atom in our tests, it missed measured formation enthalpies by 0.06 eV per atom and volumes by 1.7% on average. Its competing phases and elements may have used any of our builds. Put on one zero, their energies agreed within 0.13 meV per atom in nine of ten, but about one magnetic run in fifty ended in another state."}, "notes": ["A learned potential took the relaxation's first steps, and DFT finished it. No distortion of lower symmetry was looked for, except any that an order of spins or orbitals brings, so the crystal may be unstable against one.", "The hull is built from a list of measured and predicted phases of these elements, in the same method. Most of those were relaxed by a learned potential and then loosely by DFT, which in a few left the potential's cell as it was.", "In our tests the cohesive energies of 22 transition metals missed by 0.4 eV per atom on average, and a compound carries its elements' errors in proportion.", "A label such as K1 counts that element's sites, in the structure's order.", "The formation energy is relative to bcc K, fcc Cu, α-Ga and trigonal Se.", "Our list of phases has no other structure of this formula, so none was compared.", "r²SCAN+rVV10 puts Cu's and Ag's filled d levels too high, so such a compound's gap is typically 0.6 to 1.1 eV too narrow, and can close."], "structure": {"cell": {"a": 10.986, "b": 11.01, "c": 20.649, "beta": 97.7}, "sites": [["K", "8f", 0.0861, 0.1924, 0.0811], ["K", "8f", 0.1706, 0.4331, 0.4187], ["Cu", "8f", 0.2505, 0.3129, 0.2501], ["Ga", "4e", 0, 0.0576, 0.25], ["Ga", "4e", 0, 0.5679, 0.25], ["Ga", "8f", 0.0336, 0.1874, 0.8817], ["Ga", "8f", 0.2173, 0.437, 0.6192], ["Se", "8f", 0.0867, 0.3003, 0.5484], ["Se", "8f", 0.1008, 0.4336, 0.1814], ["Se", "8f", 0.114, 0.0569, 0.6798], ["Se", "8f", 0.1349, 0.1922, 0.3186], ["Se", "8f", 0.1497, 0.3177, 0.82], ["Se", "8f", 0.1887, 0.0741, 0.9518]], "relaxed_in": "r²SCAN+rVV10", "before_relaxation": {"source": "a measured one from the Crystallography Open Database", "space_group": "C2/c", "cell": {"a": 11.031, "b": 11.05, "c": 20.808, "beta": 97.71}, "sites": [["K", "8f", 0.0847, 0.1906, 0.0797], ["K", "8f", 0.1667, 0.4371, 0.4196], ["Cu", "8f", 0.2499, 0.3129, 0.2504], ["Ga", "4e", 0, 0.0569, 0.25], ["Ga", "4e", 0, 0.5678, 0.25], ["Ga", "8f", 0.0323, 0.1871, 0.8809], ["Ga", "8f", 0.2174, 0.4381, 0.6202], ["Se", "8f", 0.0854, 0.302, 0.5499], ["Se", "8f", 0.101, 0.4343, 0.1808], ["Se", "8f", 0.1129, 0.0582, 0.6795], ["Se", "8f", 0.1355, 0.1903, 0.3184], ["Se", "8f", 0.1479, 0.3168, 0.8204], ["Se", "8f", 0.1862, 0.0725, 0.9505]]}}, "values": {"formation_energy_eV_per_atom": -0.945, "energy_above_hull_meV_per_atom": 0, "cohesive_energy_eV_per_atom": 3.55, "band_gap_eV": 1.66, "gap_is_direct": true, "least_direct_gap_eV": 1.66, "density_g_per_cm3": 4.43, "volume_Å3_per_atom": 25.78, "magnetic_order": "none", "dimensions_of_bonding": 3, "is_polar": false, "nearest_neighbours_Å": {"Ga–Se": 2.4, "Cu–Se": 2.41, "K–Se": 3.29}, "neighbours": {"K1 and K2": "7 Se at 3.29 to 3.70 Å [1 more Se at 4.19 to 4.20 Å]", "Cu": "4 Se (2 at 2.41 and 2 at 2.42 Å) [CuSe₄ tetrahedron, angles 106 to 115°]", "Ga1, Ga2, Ga3 and Ga4": "4 Se at 2.40 to 2.43 Å [GaSe₄ tetrahedron, angles 104 to 117°]", "Se1": "2 Ga at 2.43 Å (107° apart) and 3 K (2 at 3.29 and 1 at 3.70 Å)", "Se2, Se3, Se4 and Se5": "2 Ga at 2.40 to 2.42 Å, 1 Cu at 2.41 to 2.42 Å and 2 K at 3.32 to 3.41 Å", "Se6": "2 Ga at 2.43 Å (106° apart) and 3 K (1 at 3.29, 1 at 3.30 and 1 at 3.69 Å)"}, "shortest_distances_of_other_pairs_Å": {"Ga–Ga": 3.81, "Cu–Ga": 3.84, "K–K": 3.87, "K–Cu": 3.93}, "lowest_mixture_of_other_formulas": [{"formula": "KGaSe2", "space_group": "C2/c", "share_of_atoms": 0.667, "formation_energy_eV_per_atom": -1.13, "structure_is_from": "Alexandria"}, {"formula": "CuGaSe2", "space_group": "I-42d", "share_of_atoms": 0.333, "formation_energy_eV_per_atom": -0.561, "structure_is_from": "the Materials Project"}], "energy_above_that_mixture_meV_per_atom": -5}, "measured": ["Measured at an unlisted temperature: a = 11.031 Å, b = 11.050 Å, c = 20.808 Å and β = 97.71° (Ma et al., Inorganic Chemistry, 2003; COD 4313156). The relaxed volume is 1.5% smaller. In the measured cell, the relaxed fractional coordinates put every atom within 0.07 Å of its measured place.", "Measured: volume 26.18 Å³/atom (293 K, diffraction)."], "notes_on_the_results": {"notes": ["Through its 4 Se, Cu shares corners with 8 Ga. Through their 4 Se, Ga1 and Ga2 each share corners with 4 Cu and 4 Ga (Ga–Se–Ga 105 to 106°). Through their 4 Se, Ga3 and Ga4 each share corners with 2 Cu and 4 Ga (Ga–Se–Ga 105 to 107°). That count leaves out K.", "The relaxed crystal is itself among the listed phases, one from the Materials Project, and the Materials Project or the COD lists a sample in its space group.", "No moments survive from a start with parallel spins.", "The band gap is direct, at Γ."]}, "run_times": {"relaxation_and_ground_state": ["The learned potential PET-MAD, first guess at the structure, which DFT may not use (48 atoms): 14 s on 4 vCPUs (AMD EPYC).", "r²SCAN+rVV10 single point, 2 runs (48 atoms): 26 s (9 k-points, spin-polarised) and 32 s (36 k-points) on 16 vCPUs.", "r²SCAN+rVV10 relaxation (48 atoms, 9 k-points, 6 steps): 35 s on 16 vCPUs (Intel Xeon).", "r²SCAN+rVV10 single point with band energies, 2 runs (48 atoms, 9 k-points): 24 s (bands at 12 k-points) and 61 s (bands at 32 k-points) on 16 vCPUs (AMD EPYC).", "Together these used 48 vCPU-minutes."]}}